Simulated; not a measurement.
{"formula": "Cu3AuF8", "space_group": "P-1", "property": "altermagnetism and spin splitting", "method": {"name": "r²SCAN+U (U = 3 eV on Cu)", "program": "dft", "known_error": "Its classing of a given order agreed with a second analysis for all 137 antiferromagnets in our tests, so it is as sure as the calculated order and structure."}, "notes": ["In the calculated order, spins are opposed in all of the Cu1–Cu2 pairs at 3.14 Å and in none of the Cu2–Cu2 pairs at 3.31 Å. An element's sites are numbered as they come in the structure. The real crystal's pattern can be another.", "The values leave out spin–orbit coupling.", "The remaining notes are on the crystal's structure and ground state.", "With spin–orbit coupling a gap in r²SCAN+U is usually too narrow, so it needn't be nearer the real one than the gap without.", "r²SCAN+U can choose the wrong magnetic order, or give one to a crystal that really has none.", "Where Cu is beyond divalent, the gap and the moments can be false: r²SCAN with a U gave both to LaCuO₃, whose films are paramagnetic metals (Wang et al., arXiv:2504.07369, 2025)."], "caution": "The crystal's structure or ground state is in some doubt; see the notes after the results.", "structure": {"cell": {"a": 5.392, "b": 5.345, "c": 5.976, "alpha": 105.6, "beta": 87.63, "gamma": 106.86}, "sites": [["Cu", "1a", 0, 0, 0], ["Cu", "2i", 0.2622, 0.5313, 0.8442], ["Au", "1f", -0.5, 0, 0.5], ["F", "2i", 0.1576, 0.7697, 0.1106], ["F", "2i", 0.2082, 0.7735, 0.6823], ["F", "2i", 0.3006, 0.2861, 0.5629], ["F", "2i", 0.3106, 0.2921, 0.0273]], "relaxed_in": "r²SCAN+U (U = 3 eV on Cu)", "starting_structure": "a calculated one from the Alexandria database"}, "values": {"is_altermagnet": false, "largest_spin_moment_within_a_sphere_μB": 0.8}, "ground_state": {"method": "r²SCAN+U", "program": "dft", "energy_above_hull_meV_per_atom": 65, "magnetic_order": "antiferromagnetic"}, "notes_on_the_results": {"notes": ["It isn't an altermagnet, since a translation takes one spin's atoms to the other's, which makes the two spins' bands the same at every k-point. None of the orders that were searched is one.", "The remaining notes are on the crystal's structure and ground state.", "The crystal's relaxation moved far from the starting structure.", "The ground state's band edges weren't searched for again with spin–orbit coupling, so its gap with that may be too wide.", "The crystal has moments on Au, which has no U, and in our tests on such compounds the gap in r²SCAN+U was typically a third of HSE06's."]}}